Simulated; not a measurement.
{"formula": "WFeNi2", "space_group": "I-4m2", "property": "plasma frequency and Fermi velocity", "method": {"name": "r²SCAN", "program": "The DFT code and BoltzTraP2 26.3.1", "known_error": "In our tests on 28 metals, its plasma frequencies missed the measured ones by 13% in the median and were mostly too high, most of all in the magnets Fe and FeSn, at 1.7 and 2.6 times the measured."}, "notes": ["BoltzTraP2 interpolated the bands from 380 irreducible k-points. The sums over the Fermi surface are at 300 K, without spin–orbit coupling. The plasma frequency is Drude's, unscreened. All electrons are taken to have one mean free path λ, which isn't calculated. Correlations that make electrons heavier are left out.", "These are the figures of the magnetic order that is given, and can change much with that order.", "The remaining notes are on the crystal's structure and ground state.", "r²SCAN puts the magnetic metals Cr, Fe and Co too low in energy beside many of their compounds, so one that has been made can seem unstable, most of all where that element is among its competing phases.", "r²SCAN can give a metal moments that are too large, or that the real one lacks, and can choose the wrong order."], "structure": {"cell": {"a": 3.643, "c": 7.146}, "sites": [["W", "2a", 0, 0, 0], ["Fe", "2c", 0, 0.5, 0.25], ["Ni", "2b", 0, 0, 0.5], ["Ni", "2d", 0, 0.5, 0.75]], "relaxed_in": "r²SCAN", "starting_structure": "a calculated one from the Alexandria database"}, "values": {"plasma_frequency_eV": 4.26, "rms_fermi_velocity_1e5_m_per_s": 3.02, "resistivity_times_mean_free_path_1e-16_ohm_m2": 9.79, "lowest_plasma_frequency_eV": 4.25, "highest_plasma_frequency_eV": 4.27, "resistivity_times_mean_free_path_along_best_axis_1e-16_ohm_m2": 9.27, "resistivity_times_mean_free_path_along_worst_axis_1e-16_ohm_m2": 10.1, "spin_polarisation_of_current_percent": -1}, "ground_state": {"method": "r²SCAN", "program": "dft", "energy_above_hull_meV_per_atom": 188, "magnetic_order": "ferromagnetic"}, "notes_on_the_results": {"notes": ["The plasma frequency is 4.25 eV in the ab plane and 4.27 along c, with a root mean square of 4.26.", "The resistivity times λ is 10.1 × 10⁻¹⁶ Ω m² in the ab plane and 9.27 along c, with a harmonic mean of 9.79.", "The mean plasma frequency is 3.00 eV for the majority spin and 3.02 eV for the minority spin, which add in squares. In these sums the two spins have 0.20 and 0.70 states per eV and atom, with root-mean-square velocities of 4.54 and 2.43 × 10⁵ m/s. With one relaxation time, the current's spin polarisation is 1%, in favour of the minority spin."]}, "run_times": {"this_property": ["r²SCAN single point with band energies, 3 runs (4 atoms, 4,800 k-points, spin-polarised): from 16 s (bands at 153 k-points) to 27 s (bands at 380 k-points) on 16 vCPUs (Intel Xeon), summing to 67 s.", "BoltzTraP2, band interpolation and Boltzmann transport, 2 runs (4 atoms, 10 bands): 9 s (153 irreducible k-points) and 10 s (380 irreducible k-points) on 4 vCPUs (AMD EPYC).", "Together these used 19 vCPU-minutes."]}}